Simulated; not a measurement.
{"formula": "VWP2", "space_group": "P-3m1", "property": "Bader charges", "method": {"name": "r²SCAN, with Bader's analysis of the density", "program": "our DFT code", "known_error": "In our tests on over 100 crystals, our DFT code's and VASP's mean charges of an element differed by 0.01 e in the median, and by about 0.3 e at most, in perchlorates, where our DFT code's match a calculation with all the electrons."}, "notes": ["A Bader charge is not an oxidation state: in a salt it's usually smaller, and in an alloy it also counts how the atoms share the space.", "Our own script averages the atoms' charges, and gives any maximum of the density on a bond between two like atoms of a non-metal or metalloid to those atoms.", "Electrons between the atoms, as in an electride, count as an atom's unless the density has a maximum there.", "The values leave out spin–orbit coupling."], "structure": {"cell": {"a": 3.175, "c": 6.326}, "sites": [["V", "1a", 0, 0, 0], ["W", "1b", 0, 0, 0.5], ["P", "2d", "1/3", "2/3", 0.2406]], "relaxed_in": "r²SCAN", "starting_structure": "a calculated one from the Alexandria database"}, "values": {"mean_charges_e": {"V": 1.16, "W": 0.98, "P": -1.07}, "mean_basin_volumes_Å3": {"V": 9.3, "W": 13.6, "P": 16.1}}, "ground_state": {"method": "r²SCAN", "program": "our DFT code", "energy_above_hull_meV_per_atom": 41, "magnetic_order": "none"}, "notes_on_the_results": {"notes": ["The remaining notes are on the crystal's structure and ground state.", "The crystal lies 41 meV per atom above another structure of this formula, one from our own calculations in space group P6_3/mmc."]}, "run_times": {"this_property": ["Our DFT code, r²SCAN single point with Bader charges (4 atoms, 4,356 k-points): 21 s on 4 vCPUs (AMD EPYC)."]}}